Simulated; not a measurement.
{"formula": "La2PtZn", "space_group": "Amm2", "property": "optical response and colour of a metal", "method": {"name": "r²SCAN", "program": "dft", "known_error": "In our tests on 21 metals, its reflectance near 633 nm missed the measured one by 4 percentage points in the median, but by 19 to 28 in copper, TiN and AuAl₂, and in an earlier test by 38 in VN."}, "notes": ["The spectrum is that of independent particles, without local fields or spin–orbit coupling. The free electrons' damping isn't calculated, but taken as 0.1 eV. The transitions between bands are smeared by 0.1 eV, and their lifetimes, which would smooth peaks and dips, are left out.", "A reflectance is a flat surface's at normal incidence, and the colour is that of its mirror reflection in daylight. They and ε are means over polarisations. The film is free-standing and has that mean ε, and the sunlight is AM1.5G. The sphere is far smaller than the wavelength, and a value for a range is a mean over photon energy.", "r²SCAN misplaces the f levels of La, so the transitions from or to them are unreliable.", "The lowest plasmon is taken as the first energy at which ε₁ rises through zero with an ε₂ under 2, or under 5 if that zero is sharp. The strongest peak of energy loss can lie far higher. Over 8 eV ε₁ often grazes zero, so the plasmon can be many eV wide, and another zero could have counted. Its energy hasn't been tested against measurement."], "values": {"unscreened_plasma_energy_of_free_electrons_eV": 3.2, "least_unscreened_plasma_energy_over_polarisations_eV": 3.11, "polarisation_of_plasmon_and_onset": "none, as they are those of the mean ε", "lowest_plasmon_eV": 12.1, "interband_onset_eV": null, "reflectance_percent": {"450 nm": 40, "550 nm": 51, "633 nm": 61, "650 nm": 62}, "permittivity_at_633_nm": {"ε1": -7.4, "ε2": 12}, "interband_ε2": {"0.5 eV": 101, "0.75 eV": 65, "1 eV": 40, "1.25 eV": 26, "1.5 eV": 20, "2 eV": 11, "3 eV": 8.4, "5 eV": 6.5}, "plasmonic_quality_−ε1/ε2_at_633_nm": 0.63, "colour_CIELAB": {"L*": 77, "a*": 5, "b*": 13, "C*": 14}, "sunlight_absorbed_by_an_opaque_piece_percent": 39, "daylight_through_a_10_nm_film_percent": 41, "width_of_hyperbolic_range_eV": 0.0, "absorption_of_a_small_sphere_in_water_um2_per_um3": {"400 to 700 nm": 26, "700 to 1350 nm": 5.3}, "mean_interband_ε2_from_800_to_2500_nm": 47}, "structure": {"cell": {"a": 4.56, "b": 4.046, "c": 11.424}, "sites": [["La", "2a", 0, 0, 0], ["La", "2b", 0.5, 0, 0.2722], ["Pt", "2a", 0, 0, 0.7046], ["Zn", "2b", 0.5, 0, 0.5623]], "relaxed_in": "r²SCAN", "starting_structure": "a calculated one from the Alexandria database"}, "ground_state": {"method": "r²SCAN", "program": "dft", "energy_above_hull_meV_per_atom": 37, "magnetic_order": "none"}, "notes_on_the_results": {"notes": ["The free electrons' plasma energy is 3.20 eV (3.1 along a, 3.4 along b and 3.1 along c). The mean ε₁ first rises through zero at 2.80 eV, but with an ε₂ of 8.3 that is too damped to count as a plasmon. The lowest zero that is sharp, or has little loss, is the plasmon at 12.10 eV.", "Up to 8 eV, the mean ε₂ of the transitions between bands has a local peak of 11 at 3.8 eV. It is already over 1 at 0.3 eV, the lowest energy that is looked at, so no onset is given. A clear window, in which it stays under 1 just above the plasmon, is looked for only where the plasmon lies under 5 eV.", "At 633 nm, depending on the polarisation, it reflects 60% along a, 63% along b and 61% along c, a contrast of 3 points.", "The absorption of a small sphere of it in water has no strong, clear peak between 0.5 and 5 eV, but rises to 74 μm² per μm³ by 5 eV. The sphere's plasmon needs ε₁ near −3.5 and a small ε₂.", "From 3.78 eV to 4.32 eV, ε₁ is negative for one polarisation and positive for another, and that is the widest of several such stretches. But to count as hyperbolic it has to be larger in size than ε₂ in both, and no such range is 0.05 eV wide. Within that stretch it comes nearest at 4.16 eV, where ε is 1.3 + 9.7i along a, −0.91 + 8.5i along b and −2.2 + 8.1i along c.", "The remaining notes are on the crystal's structure and ground state.", "The crystal's relaxation began in space group Pm with 4 atoms in the primitive cell, and ended within 0.03 Å of the higher symmetry of space group Amm2.", "Another structure of this formula, one from Alexandria in space group P2_1/m, lies 13 meV per atom below the crystal."]}, "run_times": {"this_property": ["r²SCAN single point with independent-particle optics (4 atoms, 540 k-points, 270-point k-mesh for the optics, 86 bands, k·p interpolation between the k-points): 67 s on 4 vCPUs (AMD EPYC)."]}}